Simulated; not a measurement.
{"formula": "Na6MgBr6Cl2", "space_group": "Fm-3m", "property": "relaxed structure and formation energy", "method": {"name": "r²SCAN+rVV10", "program": "dft"}, "notes": ["A learned potential took the relaxation's first steps, and DFT finished it. No distortion of lower symmetry was looked for, except any that an order of spins or orbitals brings, so the crystal may be unstable against one.", "The hull is built from a list of measured and predicted phases of these elements, in the same method. Most of those were relaxed by a learned potential and then loosely by DFT, which in a few left the potential's cell as it was.", "The formation energy is relative to bcc Na, hcp Mg, solid Br₂ and Cl₂ molecules.", "Our list of phases has no other structure of this formula, so none was compared.", "The gap of a halide in r²SCAN+rVV10 is typically 25 to 35% too narrow, by our tests."], "values": {"formation_energy_eV_per_atom": -1.865, "energy_above_hull_meV_per_atom": 21, "cohesive_energy_eV_per_atom": 3.21, "band_gap_eV": 5.23, "gap_is_direct": true, "least_direct_gap_eV": 5.23, "density_g_per_cm3": 3.09, "volume_Å3_per_atom": 25.54, "magnetic_order": "none", "dimensions_of_bonding": 3, "is_polar": false, "nearest_neighbours_Å": {"Mg–Br": 2.7, "Na–Cl": 2.88}, "neighbours": {"Na": "2 Cl at 2.88 Å and 4 Br at 2.89 Å [NaCl₂Br₄ octahedron, angles 83 to 97°]", "Mg": "6 Br at 2.70 Å [MgBr₆ octahedron]", "Br": "1 Mg at 2.70 Å and 4 Na at 2.89 Å", "Cl": "6 Na at 2.88 Å"}, "lowest_mixture_of_other_formulas": [{"formula": "NaBr", "space_group": "Fm-3m", "share_of_atoms": 0.8, "formation_energy_eV_per_atom": -1.8, "structure_is_from": "the Materials Project"}, {"formula": "MgCl2", "space_group": "R-3m", "share_of_atoms": 0.2, "formation_energy_eV_per_atom": -2.229, "structure_is_from": "the Materials Project"}], "energy_above_that_mixture_meV_per_atom": 21}, "structure": {"cell": {"a": 11.528}, "sites": [["Na", "24d", 0, 0.25, 0.25], ["Mg", "4a", 0, 0, 0], ["Br", "24e", 0.234, 0, 0], ["Cl", "8c", 0.25, 0.25, 0.25]], "relaxed_in": "r²SCAN+rVV10", "before_relaxation": {"source": "a calculated one, made by putting other elements into a structure from the Materials Project or the Crystallography Open Database and relaxing it with the learned potential PET-OMat", "space_group": "Fm-3m", "cell": {"a": 11.823}, "sites": [["Na", "24d", 0, 0.25, 0.25], ["Mg", "4a", 0, 0, 0], ["Br", "24e", 0.23, 0, 0], ["Cl", "8c", 0.25, 0.25, 0.25]]}}, "notes_on_the_results": {"notes": ["Through its 4 Br and 2 Cl, Na shares edges with 8 Na and 2 Mg, and corners with 6 Na (Na–Cl/Br–Na 173 to 180°). Through its 6 Br, Mg shares edges with 12 Na.", "No moments survive from a start with parallel spins.", "The band gap is direct, at Γ."], "on_the_method": {"known_error": "On compounds with a large volume per atom in our tests, it missed measured formation enthalpies by 0.06 eV per atom and volumes by 1.7% on average. Its competing phases and elements may have used any of our builds. Put on one zero, their energies agreed within 0.13 meV per atom in nine of ten, but about one magnetic run in fifty ended in another state."}}, "run_times": {"relaxation_and_ground_state": ["The learned potential PET-MAD, first guess at the structure, which DFT may not use (15 atoms): 13 s on 4 vCPUs (AMD EPYC).", "r²SCAN+rVV10 single point, 2 runs (15 atoms): 8 s (5×5×5 k-mesh) and 10 s (3×3×3 k-mesh, spin-polarised) on 4 vCPUs (Intel Xeon).", "r²SCAN+rVV10 relaxation (15 atoms, 3×3×3 k-mesh, 5 steps): 7 s on 4 vCPUs (AMD EPYC).", "r²SCAN+rVV10 single point with band energies, 2 runs (15 atoms, 3×3×3 k-mesh): 6 s (bands at 2 k-points) and 8 s (bands at 22 k-points) on 4 vCPUs.", "Together these used 3.5 vCPU-minutes."]}}